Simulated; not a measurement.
{"formula": "Sc12AgAl3", "space_group": "P4/mmm", "property": "Bader charges", "method": {"name": "r²SCAN, with Bader's analysis of the density", "program": "our DFT code", "known_error": "In our tests on over 100 crystals, our DFT code's and VASP's mean charges of an element differed by 0.01 e in the median, and by about 0.3 e at most, in perchlorates, where our DFT code's match a calculation with all the electrons."}, "notes": ["Sites are numbered by element in the order of the structure's list, and are given only where an element's atoms differ by 0.05 e or more.", "A Bader charge is not an oxidation state: in a salt it's usually smaller, and in an alloy it also counts how the atoms share the space.", "Our own script averages the atoms' charges, and gives any maximum of the density on a bond between two like atoms of a non-metal or metalloid to those atoms.", "Electrons between the atoms, as in an electride, count as an atom's unless the density has a maximum there.", "The remaining notes are on the crystal's structure and ground state.", "r²SCAN can give a metal moments that are too large, or that the real one lacks, and can choose the wrong order."], "structure": {"cell": {"a": 4.429, "c": 17.876}, "sites": [["Sc", "1a", 0, 0, 0], ["Sc", "1b", 0, 0, 0.5], ["Sc", "2g", 0, 0, 0.2501], ["Sc", "4i", 0, 0.5, 0.1272], ["Sc", "4i", 0, 0.5, 0.3757], ["Ag", "1c", 0.5, 0.5, 0], ["Al", "1d", 0.5, 0.5, 0.5], ["Al", "2h", 0.5, 0.5, 0.2503]], "relaxed_in": "r²SCAN", "starting_structure": "a calculated one from the Alexandria database"}, "values": {"mean_charges_e": {"Sc": 0.95, "Ag": -2.47, "Al": -2.39}, "charges_of_unlike_sites_e": {"Sc1": 1.03, "Sc2": 0.92, "Sc3": 0.94, "Sc4": 0.95, "Sc5": 0.93}, "mean_basin_volumes_Å3": {"Sc": 15.9, "Ag": 37.2, "Al": 36.7}, "electrons_outside_the_atoms_per_formula_unit": 1.73}, "ground_state": {"method": "r²SCAN", "program": "our DFT code", "energy_above_hull_meV_per_atom": 56, "magnetic_order": "ferromagnetic"}, "notes_on_the_results": {"notes": ["The density has maxima away from the nuclei, whose 1.73 electrons per formula unit belong to no atom.", "The basins leave out 4% of the cell, where the density is under 0.001 electrons per bohr³ or belongs to no atom."]}, "run_times": {"this_property": ["Our DFT code, r²SCAN single point with Bader charges (16 atoms, 676 k-points, spin-polarised): 84 s on 16 vCPUs (AMD EPYC)."]}}